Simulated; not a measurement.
{"material": "Ti3AlC", "space_group": "Pm-3m (221)", "method": "Plane-wave PAW DFT in our DFT code, on a perfect, fully ordered crystal, which may really be disordered, or stable only at another pressure or temperature. The main method, r²SCAN, relaxed it at 0 K within its space group, and searched its primitive cell for a lower electronic or magnetic state. Its Fermi surface is in r²SCAN, PBEsol, LAK (the meta-GGA of Lebeda, Aschebrock and Kümmel) and HSE06, all from that structure and any moments, with no further search. Spin–orbit coupling is left out unless it's named. The interpolated bands were cut into sheets at a row of energies, for a thermal mean at 295 K, and Chambers's formula was summed over the electrons' semiclassical orbits on them, without magnetic breakdown. Except in any section on phonons, the scattering isn't calculated. Every state is assumed to have either the same mean free path λ or the same relaxation time, whose size then cancels from the weak-field Hall coefficient.", "definitions": "The Hall tensor R is that of E = (R B) × J, and is negative for electrons. Its mean is a third of its trace. The Hall density is 1/|eR|, from that mean, and counts the carriers only for a single round pocket. ρλ is the resistivity times an equal path, and its mean is that of the mean conductivity. The Hall mobility is the size of the mean R over the mean resistivity, so in an anisotropic metal it mixes directions. It's left out where the anisotropy is extreme, or puts it above the mobility for every choice of axes. The ballistic conductance is per area of the named plane. x lies along a, y in the plane of a and b, and z at right angles to both.", "tests": "Our tests, as shares of a Hall tensor's largest component (or of 0.5e-10 m³/C, if that is more), for assumed scattering: in the main method, finer meshes and sheets moved about 4,000 metals' tensors at 0 K by a median 0.3%, about one in 100 by over 10%, and the worst by 56%. Our own sum over the triangles stands in for the orbits where the usual sheets failed, where ρλ differs over tenfold between directions, or where the tensors at 0 and 295 K lie very far apart. In PBEsol, VASP with BoltzTraP2 repeated 131 cells of up to 8 atoms within a median 2.5% for equal paths and 5% for equal times, though a tenth were over about 20% off, and the worst 73%. The finer settings moved the mean transverse magnetoresistance at 100 T nm by a median 0.3% of itself and up to 20%, where it's over 0.001%. HSE06's k-mesh is twice as coarse as the others', and neither it nor the phonons' meshes were tested.", "lab_check": "Our Hall coefficients missed their lab check, which was fixed beforehand for equal paths. In 15 nonmagnetic compounds at room temperature, two of them silicides and none an aluminide, the main method's differed from the measured ones by a median 59%, with one sign wrong, and 5 of 14 elements' signs were wrong too. For equal times the compounds' differed by 57%, with no sign wrong. With the phonons' own scattering they differed by 39%, with no sign wrong, in the 14 that gave a value. Most of the measurements are of films or were read off figures, and three doubtful ones were left out. Other studies of three of our worst misses, which we looked for only afterwards, differ from those used by up to tenfold and lie nearer to ours, so these figures may overstate our errors up to twofold.", "series": ["Crystals in Pm-3m with 1 Al, 1 C and 3 X in the primitive cell: Hall coefficients"], "doubts": ["Some of these results are doubtful; see the notes after them."], "with_the_phonons'_scattering": {"method": "The linearised Boltzmann equation was solved at 295 K, at each functional's own 0 K lattice and without spin–orbit coupling, with harmonic phonons and their couplings from density-functional perturbation theory. It leaves out thermal expansion, anharmonicity, defects and all other scattering. The mean free path is ρλ over the resistivity, averaged over three axes.", "no_result": {"r²SCAN": "Its harmonic phonons have imaginary modes, of up to 4i meV, beside which the scattering has no converged value."}}, "Hall_coefficient_at_295_K_for_assumed_scattering_1e-10_m3_C": {"r²SCAN": {"equal_mean_free_paths": 2.19, "equal_relaxation_times": 1.94}, "PBEsol": {"equal_mean_free_paths": 2.13, "equal_relaxation_times": 1.88}, "LAK": {"equal_mean_free_paths": 2.29, "equal_relaxation_times": 2.01}, "HSE06": {"equal_mean_free_paths": 2.4, "equal_relaxation_times": 2.04}}, "its_mean_for_equal_paths": {"sign": "All 4 methods with a value have it positive, though they share that assumption.", "range_across_methods_1e-10_m3_C": 0.27, "as_percent_of_their_mean_size": 12.0}, "from_that_mean": {"r²SCAN": {"sign": "as of holes", "Hall_density_1e22_per_cm3": 2.85, "Hall_density_per_atom": 0.413, "Hall_mobility_for_each_nm_of_path_cm2_V_s": 1.34}, "PBEsol": {"sign": "as of holes", "Hall_density_1e22_per_cm3": 2.94, "Hall_density_per_atom": 0.425, "Hall_mobility_for_each_nm_of_path_cm2_V_s": 1.31}, "LAK": {"sign": "as of holes", "Hall_density_1e22_per_cm3": 2.72, "Hall_density_per_atom": 0.394, "Hall_mobility_for_each_nm_of_path_cm2_V_s": 1.39}, "HSE06": {"sign": "as of holes", "Hall_density_1e22_per_cm3": 2.6, "Hall_density_per_atom": 0.377, "Hall_mobility_for_each_nm_of_path_cm2_V_s": 1.44}}, "by_band_in_r²SCAN_for_equal_paths": {"about": "The bands near the Fermi level, upwards in energy, but for those with next to no part. Two that a screw axis sticks together on a face of the zone count as one.", "bands": [{"percent_of_the_conductivity": 44.9, "part_of_the_mean_Hall_coefficient_1e-10_m3_C": 1.44}, {"percent_of_the_conductivity": 55.1, "part_of_the_mean_Hall_coefficient_1e-10_m3_C": 0.759}, {"percent_of_the_conductivity": 0.0, "part_of_the_mean_Hall_coefficient_1e-10_m3_C": -0.012}]}, "magnetoresistance": {"about": "The rise of the resistivity in a field, in % and to no finer than 0.001, for equal paths. It depends only on the field times the path. A mean is over fields and currents along x, y and z. These values have no lab check.", "transverse_mean": {"r²SCAN": {"100 T nm": 0.22, "1000 T nm": 15.0}, "PBEsol": {"100 T nm": 0.23, "1000 T nm": 15.0}, "LAK": {"100 T nm": 0.22, "1000 T nm": 15.0}, "HSE06": {"100 T nm": 0.23, "1000 T nm": 14.0}}, "longitudinal_mean": {"r²SCAN": {"100 T nm": 0.026, "1000 T nm": 1.0}, "PBEsol": {"100 T nm": 0.026, "1000 T nm": 1.0}, "LAK": {"100 T nm": 0.026, "1000 T nm": 1.0}, "HSE06": {"100 T nm": 0.031, "1000 T nm": 1.2}}}, "Fermi_surface": {"r²SCAN": {"rho_lambda_1e-16_ohm_m2": 16.4, "mean_speed_1e5_m_s": 3.3, "ballistic_conductance_1e15_S_m2": {"(001)": 0.482, "(110)": 0.443, "(111)": 0.444}}, "PBEsol": {"rho_lambda_1e-16_ohm_m2": 16.2, "mean_speed_1e5_m_s": 3.07, "ballistic_conductance_1e15_S_m2": {"(001)": 0.484, "(110)": 0.448, "(111)": 0.447}}, "LAK": {"rho_lambda_1e-16_ohm_m2": 16.5, "mean_speed_1e5_m_s": 3.43, "ballistic_conductance_1e15_S_m2": {"(001)": 0.479, "(110)": 0.438, "(111)": 0.442}}, "HSE06": {"rho_lambda_1e-16_ohm_m2": 16.7, "mean_speed_1e5_m_s": 4.22, "ballistic_conductance_1e15_S_m2": {"(001)": 0.472, "(110)": 0.434, "(111)": 0.434}}}, "at_0_K": {"Hall_coefficient_1e-10_m3_C": {"r²SCAN": {"equal_mean_free_paths": 2.21, "equal_relaxation_times": 1.95}}, "largest_change_of_a_component_with_finer_meshes_and_sheets_in_r²SCAN": {"equal_mean_free_paths": {"1e-10_m3_C": 0.002, "percent_of_the_largest_component": 0.1}, "equal_relaxation_times": {"1e-10_m3_C": 0.004, "percent_of_the_largest_component": 0.2}}}, "second_code": {"method": "VASP 6.6.1's PBEsol bands on the same structure, interpolated by BoltzTraP2 and summed at 295 K by our own code. That interpolation converges slowly where bands cross, so its values on a coarser mesh are given too.", "Hall_coefficient_1e-10_m3_C_from_2300_distinct_k_points": {"equal_mean_free_paths": 2.12, "equal_relaxation_times": 1.88}, "Hall_coefficient_1e-10_m3_C_from_969_distinct_k_points": {"equal_mean_free_paths": 2.12, "equal_relaxation_times": 1.88}, "largest_difference_from_dft's_PBEsol_as_percent_of_its_largest_component": {"equal_mean_free_paths": 0.1, "equal_relaxation_times": 0.3}}, "copper_calculated_likewise": {"Hall_coefficient_at_295_K_1e-10_m3_C": {"with_the_phonons'_scattering": {"r²SCAN": -0.399, "PBEsol": -0.389, "RPBE": -0.477}, "equal_mean_free_paths": {"r²SCAN": -0.357, "PBEsol": -0.358, "LAK": -0.35, "HSE06": -0.375}, "equal_relaxation_times": {"r²SCAN": -0.452, "PBEsol": -0.453, "LAK": -0.444, "HSE06": -0.472}}, "transverse_magnetoresistance_at_100_T_nm_percent": {"r²SCAN": 0.027, "PBEsol": 0.027, "LAK": 0.027, "HSE06": 0.028}}, "structure_in_r²SCAN": {"conventional_cell": {"lengths_A": [4.167, 4.167, 4.167], "angles_deg": [90.0, 90.0, 90.0]}, "primitive_vectors_A": [[4.167, 0.0, 0.0], [0.0, 4.167, 0.0], [0.0, 0.0, 4.167]], "fractional_sites": [["Ti", 0.0, 0.5, 0.5], ["Ti", 0.5, 0.0, 0.5], ["Ti", 0.5, 0.5, 0.0], ["Al", 0.0, 0.0, 0.0], ["C", 0.5, 0.5, 0.5]]}, "notes_on_the_results": {"doubts": ["In HSE06 the program warned of a possible lower state, with a gap or unpaired spins, though true metals can get that warning too. None was searched for.", "Its lattice has imaginary harmonic phonons at 295 K in r²SCAN, of up to 4i meV. Whether the real crystal keeps this structure wasn't calculated."]}, "run_times": ["r²SCAN relaxation of the crystal, with a search for lower electronic states, in our DFT code (5 atoms): 19 s on 32 vCPUs (AMD EPYC).", "r²SCAN Fermi sheets at 295 K, with their orbits in a magnetic field, in our DFT code (5 atoms): 32 s on 16 vCPUs (Intel Xeon).", "r²SCAN Fermi sheets at 0 K, with their orbits in a magnetic field, in our DFT code, 2 runs (5 atoms): 11 to 29 s each on 16 vCPUs (AMD EPYC 9755, Intel Xeon).", "PBEsol Fermi sheets at 295 K, with their orbits in a magnetic field, in our DFT code (5 atoms): 30 s on 16 vCPUs (Intel Xeon).", "LAK Fermi sheets at 295 K, with their orbits in a magnetic field, in our DFT code (5 atoms): 15 s on 16 vCPUs (AMD EPYC).", "HSE06 Fermi sheets at 295 K, with their orbits in a magnetic field, in our DFT code (5 atoms): 58 s on 16 vCPUs (AMD EPYC).", "r²SCAN phonons and their Hall coefficient, in our DFT code (5 atoms): 269 s on 32 vCPUs (AMD EPYC)."]}